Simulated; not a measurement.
{"formula": "Cs2SrCu2H6", "space_group": "R-3m", "property": "spin–orbit splittings at the band edges", "method": {"name": "r²SCAN with spin–orbit coupling", "program": "dft", "known_error": "In our tests on 11 semiconductors with no atom heavier than tellurium, r²SCAN's split-off energies were typically 5% under the measured ones (in Carrier and Wei, arXiv:cond-mat/0403409), while its gaps are usually too narrow, and its spin splittings have had only one test against measurement (Sakano et al., arXiv:1205.3005)."}, "notes": ["The bands, and so the gap, were made self-consistent with spin–orbit coupling, with no atom moved.", "The crystal has an inversion, which with time reversal keeps every level twofold, so no band's spins are split.", "Coordinates of k are in the reciprocal axes of the conventional cell.", "The remaining notes are on the crystal's structure and ground state.", "The gap in r²SCAN is typically 20 to 30% too narrow, by our tests."], "values": {"r²SCAN_gap_without_the_coupling_eV": 1.96, "r²SCAN_gap_with_the_coupling_eV": 1.91, "valence_top_at": "zone-boundary point k = (0, 0, 1.5)", "conduction_bottom_at": "Γ", "valence_spin_splitting_meV": 0, "valence_spin_splitting_coefficient_α_eV_Å": 0, "conduction_spin_splitting_meV": 0, "conduction_spin_splitting_coefficient_α_eV_Å": 0}, "structure": {"cell": {"a": 6.098, "c": 19.729}, "sites": [["Cs", "6c", 0, 0, 0.2152], ["Sr", "3a", 0, 0, 0], ["Cu", "6c", 0, 0, 0.4089], ["H", "18h", 0.152, 0.848, 0.5894]], "relaxed_in": "r²SCAN", "starting_structure": "a calculated one from the Alexandria database"}, "ground_state": {"method": "r²SCAN", "program": "dft", "energy_above_hull_meV_per_atom": 98, "magnetic_order": "none"}, "notes_on_the_results": {"notes": ["Without the coupling, neither edge is a threefold level that lies clear of the other bands, so no split-off energy is given."]}, "run_times": {"this_property": ["r²SCAN+SOC single point with band energies (11 atoms, 4×4×4 k-mesh, with a search for the band edges over many further k-points): 7 s on 16 vCPUs (Intel Xeon)."]}}